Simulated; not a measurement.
{"formula": "Ti2MoRh", "space_group": "P4/mmm", "property": "electric field gradients and quadrupole couplings", "method": {"name": "r²SCAN", "program": "dft", "known_error": "In our tests on 74 crystals, 83 quadrupole couplings of various elements lay typically 10% from the measured ones, and within 25% four times in five, though small ones can be far off."}, "notes": ["The gradients are for atoms at rest. Vzz is the tensor's principal value of largest size. A coupling is the size of eQVzz/h, for the isotope's tabulated quadrupole moment Q (Stone, IAEA, INDC(NDS)-0833, 2021)."], "caution": "Some of these results are doubtful; see the notes after them.", "structure": {"cell": {"a": 3.108, "c": 6.278}, "sites": [["Ti", "2g", 0, 0, 0.2474], ["Mo", "1c", 0.5, 0.5, 0], ["Rh", "1d", 0.5, 0.5, 0.5]], "relaxed_in": "r²SCAN", "starting_structure": "a calculated one from the Open Quantum Materials Database"}, "values": {"sites": {"Ti": {"Vzz_1e21_V_per_m2": 0.12, "asymmetry": 0.0, "Vzz_axis": "along c", "isotope": "49Ti", "quadrupole_coupling_size_MHz": 0.729, "highest_NQR_line_MHz": 0.156}, "Mo": {"Vzz_1e21_V_per_m2": 8.51, "asymmetry": 0.0, "isotope": "95Mo", "quadrupole_coupling_size_MHz": 4.53, "highest_NQR_line_MHz": 1.36}, "Rh": {"Vzz_1e21_V_per_m2": -6.48, "asymmetry": 0.0}}}, "ground_state": {"method": "r²SCAN", "program": "dft", "energy_above_hull_meV_per_atom": 26, "magnetic_order": "none"}, "notes_on_the_results": {"notes": ["At Mo and Rh, a coarser mesh of k-points may change the gradient by up to a quarter, or by 0.04 × 10²¹ V/m² where it is small.", "The remaining notes are on the crystal's structure and ground state.", "Another structure of this formula, one from OQMD in space group P4/mmm too but with its atoms arranged differently, lies 9 meV per atom below the crystal."]}, "run_times": {"this_property": ["r²SCAN single point with electric field gradients (4 atoms, 16,224 k-points): 14 s on 16 vCPUs (AMD EPYC).", "r²SCAN single point with electric field gradients (4 atoms, 6,084 k-points): 17 s on 4 vCPUs (AMD EPYC).", "Together these used 4.9 vCPU-minutes."]}}